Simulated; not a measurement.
{"formula": "Sr2AlV11O22", "space_group": "Amm2", "property": "orbital make-up of the electronic states", "method": {"name": "r²SCAN+U (U = 1 eV on V), with Löwdin's projections of the states", "program": "our DFT code", "known_error": "In our tests on eleven compounds of Cr to Ni, VASP's U, which acts on other orbitals than our DFT code's, gave the d states 1 to 9 points more of the valence edge, in one made the lowest empty state another band's, and moved the d states' centre up by up to 0.4 eV and the anion's p down by up to 0.6 in the five where those were compared, while another choice of orbitals often changes a share by 10 to 60% of itself."}, "notes": ["Our DFT code projects the states on free atoms' orbitals, made orthogonal by Löwdin's method, and our own script averages over energy, so counts and shares are approximate.", "A shell's centre is the mean energy of the middle 80% of its filled states, over all its element's atoms, and its marks are the means around their 10% and 90% points. Its count includes its share of the bonds, so a formally empty shell has one too.", "What a shell has below the lowest energy that is counted, as in the 2s bands of N, O and F, is left out, so its count can be short.", "Energies are from the valence-band top, and states are counted down to −12 eV. A shell may have gaps between its marks, so its centre is a mean and needn't be a level. Weight in a distant band can pull a mark far out, and the centre too.", "The U lowers the filled states of the shell that it acts on and raises the empty ones, so these figures depend on its size.", "The shares of the highest filled and the lowest empty state are means over any states that are degenerate with them. Those within 0.3 eV can differ, since a flatter band nearby can outweigh that state.", "The rest of the states lies in shells that aren't named, such as most elements' outer s, or in no orbital, as between the atoms. Most metals' empty p shells aren't projected on, so their neighbours' counts and shares take in part of that weight.", "The empty d shell of Sr is projected on for the shares, and not for the counts.", "The d shell of Sr is wide enough to take in part of the neighbours' states, so its weight in the filled states can be too high.", "The remaining notes are on the crystal's structure and ground state.", "In our tests on oxides, the gap in r²SCAN with a U missed measured ones by 0.5 eV on average, and was about as often too wide as too narrow.", "r²SCAN+U can choose the wrong magnetic order, or give one to a crystal that really has none."], "caution": "The crystal's structure or ground state is in some doubt; see the notes after the results.", "structure": {"cell": {"a": 13.135, "b": 5.747, "c": 10.077}, "sites": [["Sr", "2a", 0, 0, -0.0018], ["Sr", "2b", 0.5, 0, 0.3363], ["Al", "2a", 0, 0, 0.3339], ["V", "2b", 0.5, 0, 0.0007], ["V", "4c", 0.0996, 0, 0.6639], ["V", "4c", 0.2486, 0, 0.1676], ["V", "4c", 0.3963, 0, 0.6702], ["V", "8f", 0.2487, 0.2498, 0.4172], ["O", "2a", 0, 0, 0.5076], ["O", "2b", 0.5, 0, 0.8194], ["O", "4c", 0.1621, 0, 0.3382], ["O", "4c", 0.1705, 0, 0.8413], ["O", "4c", 0.3278, 0, 0.4925], ["O", "4c", 0.3345, 0, -0.0042], ["O", "4d", 0, 0.2334, 0.7448], ["O", "4e", 0.5, 0.2206, 0.5936], ["O", "8f", 0.1688, 0.2416, 0.0787], ["O", "8f", 0.3303, 0.2398, 0.2564]], "relaxed_in": "r²SCAN+U (U = 1 eV on V)", "starting_structure": "a calculated one from the Materials Project"}, "values": {"filled_shells": {"Al 3p": {"electrons_per_atom": 0.7, "centre_eV": -5.48, "lower_mark_eV": -6.8, "upper_mark_eV": -3.0}, "V 3d": {"electrons_per_atom": 3.0, "centre_eV": -3.16, "lower_mark_eV": -6.4, "upper_mark_eV": -0.3}, "O 2p": {"electrons_per_atom": 5.0, "centre_eV": -4.59, "lower_mark_eV": -6.5, "upper_mark_eV": -2.8}}, "shares_within_0.3_eV_of_the_valence_band_top_percent": {"V 3d": 79, "O 2p": 19, "the rest": 2}, "shares_within_0.3_eV_of_the_conduction_band_bottom_percent": {"V 3d": 79, "O 2p": 19, "the rest": 2}, "shares_of_the_highest_filled_state_percent": {"V 3d": 78, "O 2p": 20, "the rest": 2}, "shares_of_the_lowest_empty_state_percent": {"V 3d": 78, "O 2p": 18, "Sr 4d": 1, "the rest": 2}}, "ground_state": {"method": "r²SCAN+U", "program": "our DFT code", "energy_above_hull_meV_per_atom": 15, "magnetic_order": "antiferromagnetic"}, "notes_on_the_results": {"notes": ["The remaining notes are on the crystal's structure and ground state.", "The crystal's structure is within 0.1 Å of space group P-6m2.", "The electrons with a U may settle in several states, and this is the lowest that a search found in this cell."]}, "run_times": {"this_property": ["Our DFT code, r²SCAN+U single point with density of states, 2 runs (72 atoms, 108 k-points, 363-point k-mesh for the density of states, spin-polarised): 20 to 22 min each on 32 vCPUs (AMD EPYC).", "Of these, the runs added for the analysis of the shells (methods run: r²SCAN+U) used 12 vCPU-hours.", "Of these, the runs added for the analysis of the band edges (methods run: r²SCAN+U) used 11 vCPU-hours.", "A calculation may also rest on runs that weren't added for it."]}}